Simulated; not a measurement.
{"formula": "LaI3", "space_group": "Cmcm", "property": "effective masses", "method": {"name": "r²SCAN+rVV10 without spin–orbit coupling or phonons, as the bare bands' conductivity masses, averaged over each edge's carriers at 300 K", "program": "The DFT code and BoltzTraP2 26.3.1", "known_error": "In our tests against HSE06 with spin–orbit coupling, r²SCAN's mean masses were 8% off for the electrons of 12 semiconductors and 13% off for the holes of nine, which were mostly too light."}, "notes": ["The layers lie in the ac plane.", "A carrier's mass is the harmonic mean over directions.", "The distance to the next band is the least at one k-point, among the states within 0.1 eV of the edge.", "Spin–orbit coupling on its heavy atoms can change the masses markedly.", "Coordinates of k are in the reciprocal axes of the conventional cell.", "The remaining notes are on the crystal's structure and ground state.", "The gap of a halide in r²SCAN+rVV10 is typically 25 to 35% too narrow, by our tests.", "With spin–orbit coupling a gap in r²SCAN+rVV10 is usually too narrow, so it needn't be nearer the real one than the gap without."], "values": {"electron_mass_mₑ": 1.4, "electron_masses_by_direction_mₑ": {"along a": 1.3, "along b": 1.5, "along c": 1.5}, "electron_mass_within_layers_mₑ": 1.4, "electron_density_of_states_mass_mₑ": 1.4, "effective_density_of_conduction_states_at_300_K_per_cm3": 4.3e+19, "conduction_bottom_at": "zone-boundary point k = (0, 1, 0)", "distance_to_the_next_conduction_band_eV": 0.17, "hole_mass_mₑ": 0.69, "hole_masses_by_direction_mₑ": {"along c": 0.31, "along b": 1.7, "along a": 1.9}, "hole_mass_within_layers_mₑ": 0.53, "hole_density_of_states_mass_mₑ": 0.95, "effective_density_of_valence_states_at_300_K_per_cm3": 2.3e+19, "valence_top_at": "Γ", "distance_to_the_next_valence_band_eV": 0.33}, "structure": {"cell": {"a": 4.43, "b": 14.004, "c": 10.072}, "sites": [["La", "4c", 0, 0.243, 0.25], ["I", "4c", 0, 0.5789, 0.25], ["I", "8f", 0, 0.144, 0.5645]], "relaxed_in": "r²SCAN+rVV10", "starting_structure": "a calculated one from the Materials Project"}, "ground_state": {"method": "r²SCAN+rVV10", "program": "dft", "energy_above_hull_meV_per_atom": 0, "magnetic_order": "none"}, "run_times": {"this_property": ["r²SCAN+rVV10 single point with band energies (8 atoms, 45 k-points, bands at 42 k-points): 16 s on 4 vCPUs (AMD EPYC).", "r²SCAN+rVV10 single point with band energies, 5 runs (8 atoms, 45 k-points): from 7 s (bands at 135 k-points) to 19 s (bands at 320 k-points) on 16 vCPUs (AMD EPYC), summing to 65 s.", "BoltzTraP2, band interpolation and Boltzmann transport (8 atoms, 5 bands, 438 irreducible k-points): 15 s on 4 vCPUs (Intel Xeon).", "Together these used 19 vCPU-minutes."]}}